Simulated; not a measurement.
{"formula": "RbKCu4P2", "space_group": "I-4m2", "property": "effective masses", "method": {"name": "r²SCAN+rVV10 without spin–orbit coupling or phonons, as the bare bands' conductivity masses, averaged over each edge's carriers at 300 K", "program": "The DFT code and BoltzTraP2 26.3.1"}, "notes": ["A carrier's mass is the harmonic mean over directions.", "The distance to the next band is the least at one k-point, among the states within 0.1 eV of the edge.", "Spin–orbit coupling splits a degenerate valence top, and can make the holes' density-of-states mass lighter."], "caution": "Some of these results are doubtful; see the notes after them.", "values": {"electron_mass_mₑ": 0.24, "electron_masses_by_direction_mₑ": {"in the ab plane": 0.16, "along c": 8.9}, "electron_density_of_states_mass_mₑ": 0.55, "effective_density_of_conduction_states_at_300_K_per_cm3": 1e+19, "conduction_bottom_at": "Γ", "distance_to_the_next_conduction_band_eV": 0.09, "hole_mass_mₑ": 0.54, "hole_masses_by_direction_mₑ": {"in the ab plane": 0.41, "along c": 1.4}, "hole_density_of_states_mass_mₑ": 1.4, "effective_density_of_valence_states_at_300_K_per_cm3": 3.9e+19, "valence_top_at": "Γ", "distance_to_the_next_valence_band_eV": 0.0}, "structure": {"cell": {"a": 5.217, "c": 14.019}, "sites": [["Rb", "2a", 0, 0, 0], ["K", "2c", 0, 0.5, 0.25], ["Cu", "8i", 0.2477, 0, 0.3741], ["P", "2b", 0, 0, 0.5], ["P", "2d", 0, 0.5, 0.75]], "relaxed_in": "r²SCAN+rVV10", "starting_structure": "a calculated one from the Open Quantum Materials Database"}, "ground_state": {"method": "r²SCAN+rVV10", "program": "dft", "energy_above_hull_meV_per_atom": 115, "magnetic_order": "none"}, "notes_on_the_results": {"notes": ["Two bands meet at the valence top, to within 5 meV.", "The gap of these bands, 0.82 eV, is well under HSE06's with spin–orbit coupling, 1.43, so a light band's mass is probably too light.", "The remaining notes are on the crystal's structure and ground state.", "At its size, the gap in r²SCAN+rVV10 is typically 20 to 40% too narrow, by our tests, and can be under half the real one."], "on_the_method": {"known_error": "These bands' gap is far from HSE06's, which our tests don't cover, and a light band's mass can then be off by a factor of two or more."}}, "run_times": {"this_property": ["r²SCAN+rVV10 single point with band energies (8 atoms, 147 k-points, bands at 34 k-points): 18 s on 4 vCPUs (Intel Xeon).", "r²SCAN+rVV10 single point with band energies, 5 runs (8 atoms, 147 k-points): from 12 s (bands at 249 k-points) to 46 s (bands at 320 k-points) on 16 vCPUs (Intel Xeon), summing to 2.0 min.", "BoltzTraP2, band interpolation and Boltzmann transport (8 atoms, 4 bands, 638 irreducible k-points): 13 s on 4 vCPUs (AMD EPYC).", "Together these used 35 vCPU-minutes."]}}